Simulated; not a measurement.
{"formula": "Sr2CrAmO6", "space_group": "P2_1/c", "property": "effective masses", "method": {"name": "r²SCAN+U without spin–orbit coupling or phonons, as the bare bands' conductivity masses, averaged over each edge's carriers at 300 K", "program": "The DFT code and BoltzTraP2 26.3.1"}, "notes": ["A carrier's mass is the harmonic mean over directions.", "The distance to the next band is the least at one k-point, among the states within 0.1 eV of the edge.", "A density-of-states mass is that of one band with both spins which would hold as many carriers.", "The moments are held in their order, which a real crystal may have lost at 300 K. Another order, even of nearly the same energy, can halve or double a heavy mass.", "These masses can depend strongly on the U, and with the same U two codes differed by a quarter in one of our tests. Real carriers in such a crystal may hop as small polarons, which are left out.", "In reality an actinide's 5f bands are much changed by spin–orbit coupling and by correlation, which are left out, so the figures for any edge that is made of them are only a rough guide.", "Coordinates of k are in the reciprocal axes of the conventional cell.", "The remaining notes are on the crystal's structure and ground state.", "Nearly all the compounds of Am from which the hull is built are copies of like elements' compounds, so a missing competing phase is likelier than usual.", "A partly filled 5f shell has several states in r²SCAN, and a calculation can end in one that is up to 0.1 eV per atom above the lowest, with another gap and another ranking of the magnetic orders. In our tests against measurement, r²SCAN bound trivalent americium too weakly, by about 0.8 eV for each Am atom, and tetravalent by 0.4. So it can make americium divalent where it really isn't.", "The ground state's moments on americium are the spins alone, without the orbital moments that spin–orbit coupling brings. In trivalent americium, the usual kind, the orbital moment cancels the spin, so americium may really have no moment.", "r²SCAN puts the filled 5f levels of americium too high and the empty ones too low, so the real gap may be much wider than r²SCAN's, as it was by 1.5 to 2 eV in our tests of three dioxides.", "r²SCAN+U can choose the wrong magnetic order, or give one to a crystal that really has none."], "caution": "Some of these results are doubtful; see the notes after them.", "values": {"electron_mass_mₑ": 2.8, "electron_masses_by_direction_mₑ": {"along b": 2.7, "at 17° from a": 2.8, "at 17° from the normal to the ab plane": 2.9}, "electron_density_of_states_mass_mₑ": 6.2, "effective_density_of_conduction_states_at_300_K_per_cm3": 3.9e+20, "conduction_bottom_at": "near k = (0.29, 0.27, −0.31)", "distance_to_the_next_conduction_band_of_its_spin_eV": 0.0, "distance_to_the_conduction_bottom_of_the_other_spin_eV": 1.78, "hole_mass_mₑ": 6.8, "hole_masses_by_direction_mₑ": {"along b": 6.2, "at 24° from the normal to the bc plane": 7.0, "at 5° from [10−1]": 7.5}, "hole_density_of_states_mass_mₑ": 4.4, "effective_density_of_valence_states_at_300_K_per_cm3": 2.3e+20, "valence_top_at": "zone-boundary point k = (0.5, 0, 0)", "distance_to_the_next_valence_band_of_its_spin_eV": 0.0, "distance_to_the_valence_top_of_the_other_spin_eV": 1.31}, "structure": {"cell": {"a": 5.726, "b": 5.728, "c": 9.884, "beta": 125.16}, "sites": [["Sr", "4e", 0.2425, 0.0288, 0.7486], ["Cr", "2a", 0, 0, 0], ["Am", "2d", 0.5, 0, 0.5], ["O", "4e", 0.1705, 0.2253, 0.4632], ["O", "4e", 0.2365, 0.7088, 0.463], ["O", "4e", 0.3108, 0.0135, 0.2408]], "relaxed_in": "r²SCAN+U (U = 1 eV on Cr)", "starting_structure": "a guess, made by putting other elements into another crystal's structure, with its cell estimated from like compounds, by learned potentials and a fit to DFT's volumes"}, "ground_state": {"method": "r²SCAN+U", "program": "dft", "energy_above_hull_meV_per_atom": 22, "magnetic_order": "ferromagnetic"}, "notes_on_the_results": {"notes": ["HSE06 puts the conduction bottom near k = (0.01, 0, −0.48), so the electrons' masses may differ from these.", "HSE06 puts the valence top at zone-boundary point k = (0.5, 0.5, −0.5), so the holes' masses may differ from these.", "The gap of these bands, 0.72 eV, is well under HSE06's, 1.82, so their edges may be other states than the real ones, or have other shapes."], "on_the_method": {"known_error": "We have no test on magnets or on bands as narrow as its holes', whose masses depend strongly on the functional and the U, and whose real carriers often hop as small polarons."}}, "run_times": {"this_property": ["r²SCAN+U single point with band energies, 7 runs (20 atoms, 150 k-points, spin-polarised): from 84 s (bands at 1 k-point) to 3.4 min (bands at 286 k-points) on 16 vCPUs (Intel Xeon), summing to 16 min.", "BoltzTraP2, band interpolation and Boltzmann transport (20 atoms, 12 bands, 748 irreducible k-points): 32 s on 4 vCPUs (AMD EPYC).", "Together these used 4.4 vCPU-hours."]}}